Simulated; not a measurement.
{"formula": "Hf5Co4In", "space_group": "P4/mmm", "property": "Bader charges", "method": {"name": "r²SCAN, with Bader's analysis of the density", "program": "our DFT code", "known_error": "In our tests on over 100 crystals, our DFT code's and VASP's mean charges of an element differed by 0.01 e in the median, and by about 0.3 e at most, in perchlorates, where our DFT code's match a calculation with all the electrons."}, "notes": ["Sites are numbered by element in the order of the structure's list, and are given only where an element's atoms differ by 0.05 e or more.", "A Bader charge is not an oxidation state: in a salt it's usually smaller, and in an alloy it also counts how the atoms share the space.", "Our own script averages the atoms' charges, and gives any maximum of the density on a bond between two like atoms of a non-metal or metalloid to those atoms.", "Electrons between the atoms, as in an electride, count as an atom's unless the density has a maximum there.", "The values leave out spin–orbit coupling.", "The remaining notes are on the crystal's structure and ground state.", "r²SCAN puts the magnetic metals Cr, Fe and Co too low in energy beside many of their compounds, so one that has been made can seem unstable, most of all where that element is among its competing phases.", "r²SCAN can give a metal moments that are too large, or that the real one lacks, and can choose the wrong order."], "caution": "The crystal's structure or ground state is in some doubt; see the notes after the results.", "values": {"mean_charges_e": {"Hf": 1.26, "Co": -1.36, "In": -0.85}, "charges_of_unlike_sites_e": {"Hf1": 1.37, "Hf2": 1.37, "Hf3": 1.09}, "mean_basin_volumes_Å3": {"Hf": 15.0, "Co": 17.7, "In": 25.1}}, "structure": {"cell": {"a": 3.153, "c": 17.166}, "sites": [["Hf", "1a", 0, 0, 0], ["Hf", "2g", 0, 0, 0.1848], ["Hf", "2g", 0, 0, 0.3706], ["Co", "2h", 0.5, 0.5, 0.0928], ["Co", "2h", 0.5, 0.5, 0.2768], ["In", "1d", 0.5, 0.5, 0.5]], "relaxed_in": "r²SCAN", "starting_structure": "a calculated one from the Alexandria database"}, "ground_state": {"method": "r²SCAN", "program": "our DFT code", "energy_above_hull_meV_per_atom": 29, "magnetic_order": "antiferromagnetic", "kind_of_order_is_decided_in_this_method": false}, "notes_on_the_results": {"notes": ["The remaining notes are on the crystal's structure and ground state.", "The magnetic order is undecided, since the lowest states are too close to rank with confidence."]}, "run_times": {"this_property": ["Our DFT code, r²SCAN single point with Bader charges (20 atoms, 242 k-points, spin-polarised): 1.9 min on 16 vCPUs (Intel Xeon)."]}}